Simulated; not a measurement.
{"step": "MoOCl4* + Al* → MoOCl3* + AlCl*", "covered_by": "Al*, 6 in the cell, or 5.4 a nm²", "face": "Mo(321)", "about": "Part of a network of reactions for the thermal atomic layer deposition of Mo on itself. The slab was cut from the crystal at rev-vdW-DF2's lattice (a = 3.149 Å), and is 8.2 Å thick, with its lowest 45% of atoms held. It has narrow (110) terraces, between close-packed steps. In rev-vdW-DF2's tests of this slab with Cl, CO and an adatom, a finer k-mesh than the energies' moved an energy of adsorption by up to 0.02 eV (0.9%), a wider cell (where the site was the same) by 0.010 eV (0.5%), and more held layers by 0.007 eV (0.4%), where the percentages are of those energies' mean size.", "method": "Plane-wave PAW DFT in our DFT code. rev-vdW-DF2 made the structures and vibrations, from starts that learned potentials proposed, and r²SCAN+rVV10, optB88-vdW and RPBE are single points on those structures. optB88-vdW is close kin to rev-vdW-DF2, so their agreement shows little. RPBE has no dispersion, so it binds large fragments too weakly, to the slab and to each other. A star marks what is adsorbed. Energies are electronic, with no zero-point energy unless they say so. PET-MAD ran with D3 dispersion. The slab is Mo66, with its lowest 30 atoms held, in a cell of 1.11 nm² by 25 Å, with a dipole correction. Its k-mesh is 2×2 shifted for structures and 3×3 for energies, which are extrapolated from a Gaussian smearing of 0.2 eV. Each energy had a search for lower electronic states. rev-vdW-DF2's also tested for a magnet, and the other methods have spin only where it found one. In a bond or a structure the slab's atoms are marked (s) and the layer's (l), and z is from the slab's highest atom under the layer alone. Atoms count as bonded within 1.22 times the sum of their covalent radii plus 0.1 Å, and hollows of different stacking aren't told apart. Wavenumbers are with the slab held still, so by the reduced mass the stretch of a bond to one of its atoms is too low, by up to about half where that atom is much the lighter. The layer is held still too, so the stretch of a heavy atom's bond to one of its light atoms can be several times too low. The layer serves as the surface. Its atoms stay near their places in the lowest arrangement found in which all touch the slab, and none of the slab's moves by over about 1.8 Å. Each energy is taken against that layer alone. Whatever the equation names is added to the whole layer. Whether such a layer would form, or last at a process's temperature, isn't tested here. Each reactant and product is at its lowest found, in a cell of its own with the whole layer.", "the_layer_alone_in_rev-vdW-DF2": {"copies_by_their_bonds": {"Al to 6 Mo": 6}, "contacts_of_bonding_length_between_copies": {"Al–Al": 6}}, "search": "The learned potential PET-MAD began 18 scans and 40 guesses with the bonds half made, and refined the lowest. DFT tried 1 of its lowest paths, and a lower one may exist. Moves between sites are taken to be faster than the step.", "known_errors": ["Against 15 barriers of small molecules on Ru, Rh, Ir and NiAl, derived from measurements (three are those of functionals that match molecular beams, one of them RPBE), the mean absolute error was 0.41 eV (46% of the mean size) in rev-vdW-DF2, 0.50 (55%) in r²SCAN+rVV10, 0.35 (39%) in optB88-vdW and 0.16 (18%) in RPBE. On average rev-vdW-DF2 put the 7 from the gas 0.56 eV (77%) too low, the 5 splittings on the surface 0.29 eV (31%) too low and the 3 recombinations 0.28 eV (22%) too high. In rev-vdW-DF2, 29 differences between them of over 0.2 eV (0.87 on average) were 58% off, and 86% had the right sign. So rev-vdW-DF2 missed our pass mark (0.2 eV and 25%, with differences under 50% off and 85% right in sign). RPBE met it. Trends between faces are barely tested. No measured case had a halogen, a precursor or a large ligand, or was on Mo or a silicide.", "In all 26 whole reactions that were checked against tabulated enthalpies (of metal halides, carbonyls and RuO₄), all four methods put the way from the gaseous precursor to the film too far uphill, by a mean 1.6 to 1.9 eV a molecule (47% to 57% of the mean size). Their spread doesn't show this error, and how it's shared among the steps is unknown.", "That check is of clean faces. Among spectators only two values were checked, water's binding among O on Ru and CO's barrier to burning among O on Rh (with 0.44 of a layer, against the measured 0.5), and the mean absolute error was 0.18 eV (20% of the mean size) in rev-vdW-DF2, 0.33 (37%) in r²SCAN+rVV10, 0.18 (21%) in optB88-vdW and 0.27 (30%) in RPBE. These are too few for a pass.", "A lower arrangement may exist. A fragment that is no step's reactant has seldom had such a start.", "Of 161 random states and tops on covered faces, a search twice as long from another seed found one lower by over 0.1 eV for 29 (18%), by 1.12 eV at most, and only a higher one for 25. It found one for 1 of the 2 that had none.", "In 14 random cases with no spin in the narrower cells, VASP's r²SCAN+rVV10 gave the saddles' heights over their two ends within 0.008 eV of this program's on average (1.0% of their mean size), and 0.04 eV at worst."], "outcome": "On the lowest proposed path DFT couldn't converge this step's saddle, so the barrier is only an estimate, which may be too high or too low. The top is no stationary point: DFT relaxed it with its reacting coordinates held where PET-MAD's path was highest, and with springs on any other bond within the adsorbate that was about to part. ", "in_rev-vdW-DF2": {"apart": {"MoOCl4*": "Mo to 3 Mo; Cl to 1 Al; Cl to 3 Mo (×2); O to 2 Al and 1 Mo", "Al*": "Al to 1 Al and 4 Mo"}, "at_the_top": {"bonds_to_the_slab_Å": {"Mo1–Mo(s)": [2.58, 2.6, 2.76, 3.38], "Mo1–Al(l)": [3.31], "Cl2–Al(l)": [2.32], "Cl2–Mo(s)": [2.79], "Cl4–Mo(s)": [2.61, 2.62, 2.86], "Cl5–Mo(s)": [2.62, 2.65], "O6–Al(l)": [1.82, 1.88], "O6–Mo(s)": [2.46], "Al7–Mo(s)": [2.61, 2.66, 3.01, 3.11], "Al7–Al(l)": [2.71]}, "own_bonds_Å": {"Mo1–Cl2": 2.74, "Mo1–Cl3": 2.36, "Mo1–Cl4": 2.6, "Mo1–O6": 2.1, "Cl5–Al7": 2.46}, "bader_charge_e": -2.6, "bader_charges_e": {"Mo1": 0.97, "Cl2": -0.74, "Cl3": -0.56, "Cl4": -0.59, "Cl5": -0.71, "O6": -1.56, "Al7": 0.59}, "work_function_eV": {"the_layer_alone": 4.58, "with_it": 5.06}, "wavenumbers_cm-1": "13 52 72 79 82 97 107 123 125 137 146 173 194 208 231 233 259 264 339 406 543", "structure_Å": "Mo1 0.00 0.00 1.78; Cl2 2.16 1.50 2.56; Cl3 -0.40 0.02 4.10; Cl4 2.04 -1.61 1.91; Cl5 -1.79 2.54 2.25; O6 -1.73 -1.17 1.55; Al7 -4.08 3.19 1.63; Mo(s) -1.16 -0.35 -0.70; Mo(s) 0.87 -2.20 -0.63; Mo(s) -0.24 2.02 0.16; Mo(s) 1.92 0.25 0.07; Al(l) -1.36 -2.90 0.93; Al(l) 2.75 2.99 0.89; Mo(s) 3.90 -1.68 0.07; Mo(s) -2.07 3.99 0.08; Al(l) -3.43 -1.04 0.93; Mo(s) -5.12 3.39 -0.76; Mo(s) -3.11 1.52 -0.81; Mo(s) -4.09 5.77 0.07; Al(l) -5.19 0.86 0.79"}}, "notes": ["The equation's Al* is a further atom on the whole layer, which is often bound more weakly than the layer's own, and its coverage isn't the layer's. Handing the same piece to the layer's own atoms is another step, the plain splitting.", "The clean face's top is no saddle."], "doubts": ["Some of these results are doubtful; see the notes after them."], "notes_on_the_results": {"doubts": ["In rev-vdW-DF2 2 of 4 starts of MoOCl4* didn't stay as they were. The lowest of those became MoOCl3* + Cl*, 0.05 eV below the given state, which may be short-lived.", "On PET-MAD 69 of 112 starts of MoOCl4* broke up, so it may split as it lands. Its state is only the lowest that stayed whole.", "On PET-MAD 50 of 64 starts of MoOCl4* on the clean face broke up, so it may split as it lands. Its state is only the lowest that stayed whole."]}, "run_times": ["a search for a fragment's layers with the learned potential PET-MAD (90 atoms): 1,869 s on 16 vCPUs (AMD EPYC).", "anneals by molecular dynamics, and relaxations with a learned potential, and not DFT (72 atoms): 137 s on one shared H100.", "relaxations with a learned potential, and not DFT (72 atoms): 1 s on one shared H100.", "rev-vdW-DF2 relaxation of a slab in our DFT code, 3 runs (72 atoms): 44 to 82 s each on 16 vCPUs (AMD EPYC).", "rev-vdW-DF2 single point on a slab in our DFT code, with a search for lower electronic states, 3 runs (72 to 79 atoms): 49 to 787 s each on 16 vCPUs (AMD EPYC, Intel Xeon).", "a search for a fragment's poses with the learned potential PET-MAD (78 atoms): 974 s on 16 vCPUs (AMD EPYC).", "a search for a step's saddles with the learned potential PET-MAD (79 atoms): 1,225 s on 16 vCPUs (AMD EPYC).", "rev-vdW-DF2 search for a saddle and its ends in our DFT code, with the learned potential PET-MAD choosing the steps (79 atoms): 4,028 s on 16 vCPUs (AMD EPYC).", "r²SCAN+rVV10 single point on a slab in our DFT code, with a search for lower electronic states, 2 runs (72 to 79 atoms): 114 to 138 s each on 16 vCPUs (AMD EPYC).", "optB88-vdW single point on a slab in our DFT code, with a search for lower electronic states, 2 runs (72 to 79 atoms): 66 to 133 s each on 16 vCPUs (AMD EPYC, Intel Xeon).", "RPBE single point on a slab in our DFT code, with a search for lower electronic states, 2 runs (72 to 79 atoms): 46 to 54 s each on 16 vCPUs (AMD EPYC).", "rev-vdW-DF2 force constants of an adsorbate by finite differences in our DFT code, 2 runs (79 atoms): 290 to 365 s each on 16 vCPUs (AMD EPYC, Intel Xeon)."]}